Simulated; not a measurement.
{"material": "amorphous SiO₂/largely crystalline HfO₂ with an oxide layer of 75% Nb and 25% Sr", "family": "dipole layers between amorphous silica and largely crystalline hafnia", "design": {"dopant": "Sr", "codopant": "Nb", "share": 75}, "added_cations_1e14_per_cm2": {"Nb": 5.44, "Sr": 1.81}, "method": "Learned potentials made this structure. NEP89 quenched the two films, and PET-MAD relaxed them, and then, with every mass set to 25 u, melted the middle of the stack at 5000 K, held it at 3200 K for 4.5 ps, cooled it to 1400 K in 9 ps and then to 100 K, and relaxed it. r²SCAN at 500 eV (PAW, Γ point, dipole correction) then relaxed it for up to 12 steps, towards 0.12 eV/Å. Atoms tagged 0 stayed where the potentials put them, and those tagged 2 moved as one body. The undoped stacks' and crystalline oxides' values were calculated beforehand in the DFT code, with the same PAW files. A threshold shift is the vacuum step of a blank, which is the same stack with a layer of HfO₂, less this stack's.", "check_against_measurements": "This method missed its check: for six elements, differences between mean shifts were 0.32 V off, where 0.25 was allowed and predicting no change gives 0.44. That supports a large change's direction, and not its size. The other quantities are unchecked. No measured shift was compared for Nb. Measured with Sr alone, in other stacks: the most negative of five caps of unknown dose (Kirsch et al., Applied Physics Letters, 2008), whose shifts were 0.25 to 0.6 V in size (Sivasubramani et al., VLSI Symposium 2007).", "limits": "There is no silicon channel, gate metal or fixed charge, and the layer was put at the interface by hand. The potentials have no explicit long-range electrostatics. PET-MAD's energies favour large dipoles more than r²SCAN's do, so it probably exaggerates differences between layers. The slab's free faces can set its gap. The melt's height is fixed by an assumed volume for each oxide, which the added thickness mostly repeats.", "note": "This is one small glass. Its step scatters from glass to glass by 0.6 to 1.2 V, depending on the layer, so only the mean of many is a prediction. A state's shares are as the DFT code divides it among the atoms, and another division would give other shares.", "zero_of_the_shifts": "The blank only adds HfO₂ to HfO₂, which should shift nothing, yet its vacuum step lies 0.26 ± 0.05 V from that of the stack with no layer, for an unknown cause. So the zero of these shifts is unsure by about that much, and those from the blank were mostly more negative than the measured ones.", "threshold_shift_of_all_cells_V": {"mean": -0.516, "standard_error": 0.071, "cells": 128, "mean_from_the_stack_with_no_layer": -0.252}, "r2SCAN": {"vacuum_step_hafnia_less_silica_eV": -3.005, "slab_gap_eV": 1.919, "highest_filled_state_shares": {"O": 0.94, "Si": 0.04, "Hf": 0.0, "Nb": 0.0, "Sr": 0.02}, "lowest_empty_state_shares": {"O": 0.32, "Si": 0.0, "Hf": 0.05, "Nb": 0.63, "Sr": 0.0}, "threshold_shift_V": 1.365, "largest_force_left_eV_per_angstrom": 0.114, "dopants": {"Nb": {"effective_coordination_number": 4.51, "oxygen_bond_angstrom": 1.914, "share_of_its_oxygens_on_Si": 0.08, "share_of_its_oxygens_on_Hf": 0.72}, "Sr": {"effective_coordination_number": 4.14, "oxygen_bond_angstrom": 2.417, "share_of_its_oxygens_on_Si": 0.33, "share_of_its_oxygens_on_Hf": 0.56}}, "Si_O_Si_bridges": 45, "oxygens_on_one_Si": 6, "O_O_bonds": 0}, "HSE06_on_that_structure": {"vacuum_step_hafnia_less_silica_eV": -3.188, "slab_gap_eV": 3.007}, "structure_from_the_learned_potentials": {"cell_angstrom": [10.5, 10.5, 30.0], "elements": "O O Si O Si O Si O O O O Si O Si O O Si O O O O O O Si O O O O Si O O O Si Si Si O O Si O O Si O Si O O Si Si O O Si O Si Si O Si Si O O O O O O O O O O O Si O O Si Si O O Hf Hf O O O Hf Hf O O O O Hf Hf O Hf O Hf Hf O O O O O O O Hf Hf O O O O O O O O O Hf Hf O O O Hf Hf O O Hf O Hf O O O O Hf O Hf Hf O Hf Hf O O O O O Hf O Hf O O O Nb Nb Sr Nb Sr O Nb O O O O O O O O O Nb O Nb O O O O O O", "tags": "0000110011101101010100000011000010000101101100111010111101000110010010101112212211121221222121112122111121111221121212222122211122211222121212211111111111111111111111111", "positions_angstrom": [[2.664, 7.051, 7.66], [5.564, 3.476, 8.131], [6.219, 0.589, 7.161], [2.446, 10.055, 9.071], [4.038, 4.269, 11.927], [8.337, 10.303, 10.358], [6.163, 3.412, 6.63], [1.375, 8.033, 5.627], [4.367, 0.491, 12.542], [6.572, 6.692, 10.248], [9.826, 0.334, 16.728], [8.824, 4.387, 7.448], [4.728, 5.775, 12.008], [5.638, 10.176, 11.852], [7.292, 1.156, 8.273], [0.771, 5.424, 10.449], [5.41, 6.345, 6.137], [3.974, 7.159, 9.97], [6.736, 7.254, 5.828], [0.306, 10.347, 10.403], [0.376, 8.959, 7.878], [8.032, 5.595, 8.128], [9.531, 3.603, 8.689], [0.558, 3.048, 8.711], [3.46, 4.846, 8.709], [6.916, 9.828, 6.426], [6.894, 10.247, 12.795], [5.875, 0.469, 10.428], [0.179, 8.973, 6.28], [4.008, 6.889, 5.443], [3.392, 2.081, 8.731], [5.607, 4.732, 5.813], [0.951, 4.067, 11.308], [7.649, 8.38, 6.618], [3.836, 6.4, 8.587], [9.908, 4.815, 6.308], [5.872, 1.86, 6.164], [9.545, 10.408, 11.429], [5.21, 6.528, 7.736], [1.08, 7.956, 10.194], [8.73, 2.68, 12.023], [7.77, 8.082, 8.229], [5.186, 7.066, 11.044], [9.137, 6.946, 10.185], [9.162, 8.438, 5.981], [3.307, 0.58, 8.109], [7.848, 6.808, 9.225], [9.511, 1.274, 12.301], [10.01, 3.75, 12.022], [0.934, 4.253, 6.202], [2.395, 4.228, 12.087], [4.21, 3.451, 8.995], [7.336, 0.998, 9.913], [5.281, 1.581, 14.768], [1.021, 9.341, 9.348], [4.107, 1.705, 13.614], [0.987, 2.714, 5.581], [4.533, 3.53, 10.578], [1.383, 4.032, 7.732], [1.86, 5.415, 5.569], [4.829, 0.07, 7.857], [1.151, 2.901, 10.187], [7.892, 2.374, 10.623], [2.594, 0.757, 6.654], [7.766, 3.491, 6.649], [7.62, 3.192, 13.084], [0.278, 0.039, 5.773], [2.464, 6.873, 6.04], [2.644, 1.69, 14.174], [0.528, 1.597, 7.962], [0.114, 6.839, 10.852], [1.073, 1.298, 6.432], [4.638, 3.274, 13.11], [10.205, 5.356, 18.904], [8.818, 5.184, 20.455], [2.666, 8.726, 24.136], [1.195, 8.728, 22.743], [2.488, 3.241, 20.183], [9.166, 8.737, 22.536], [2.668, 1.724, 24.136], [3.601, 8.862, 20.38], [5.034, 3.544, 20.88], [2.268, 5.411, 18.866], [1.52, 10.477, 24.557], [7.926, 1.889, 15.354], [2.667, 5.222, 24.134], [0.084, 3.475, 23.021], [2.153, 3.365, 17.232], [7.92, 5.227, 24.12], [3.965, 6.974, 24.506], [5.33, 6.976, 23.03], [3.738, 1.674, 20.488], [3.964, 10.475, 24.511], [2.539, 7.074, 20.736], [10.282, 10.457, 20.921], [5.105, 10.412, 20.91], [9.167, 1.726, 22.538], [8.238, 6.925, 17.346], [1.198, 5.224, 22.738], [5.328, 10.476, 23.033], [3.678, 5.181, 20.404], [5.087, 6.75, 20.534], [7.743, 1.683, 18.849], [10.326, 3.534, 20.858], [3.912, 8.73, 22.55], [4.661, 4.532, 18.59], [6.739, 3.175, 17.237], [7.781, 3.373, 20.534], [5.447, 6.957, 17.249], [6.442, 8.727, 22.737], [5.331, 3.475, 23.03], [6.415, 0.002, 19.188], [7.589, 8.763, 18.919], [6.444, 1.724, 22.744], [7.879, 6.994, 20.621], [0.085, 6.976, 23.019], [0.909, 3.631, 18.924], [9.217, 6.979, 24.488], [6.774, 10.474, 24.555], [7.919, 8.727, 24.122], [9.17, 5.228, 22.535], [1.061, 7.02, 19.308], [1.52, 3.476, 24.557], [9.215, 10.479, 24.499], [3.916, 1.723, 22.55], [2.946, 6.408, 16.445], [8.809, 9.007, 17.15], [10.28, 1.994, 18.75], [7.922, 1.725, 24.126], [0.082, 10.479, 23.023], [3.964, 3.471, 24.506], [6.495, 7.041, 19.021], [9.171, 1.66, 20.437], [6.444, 5.227, 22.736], [6.775, 3.479, 24.551], [1.522, 6.973, 24.552], [7.314, 10.426, 17.183], [9.215, 3.478, 24.492], [9.048, 8.793, 20.468], [3.916, 5.222, 22.55], [6.473, 3.22, 14.709], [1.198, 1.727, 22.741], [6.776, 6.978, 24.55], [5.133, 1.687, 18.993], [3.867, 7.957, 17.159], [10.056, 8.03, 13.956], [6.333, 9.93, 14.949], [3.521, 4.639, 16.991], [1.757, 0.344, 15.734], [10.168, 8.497, 18.688], [8.653, 1.803, 17.019], [0.054, 6.848, 12.48], [9.627, 9.245, 12.56], [7.421, 5.006, 15.276], [0.955, 8.763, 14.73], [4.673, 4.138, 15.736], [2.506, 8.33, 18.507], [10.365, 7.057, 20.923], [7.801, 0.008, 20.642], [9.452, 3.625, 16.868], [6.392, 3.342, 19.032], [4.992, 8.905, 18.825], [8.824, 5.432, 16.317], [5.232, 8.541, 11.715], [7.207, 5.15, 19.021], [2.632, 0.064, 20.223], [9.986, 6.269, 15.202], [8.626, 8.619, 15.196], [3.955, 9.311, 15.995]]}, "structure_after_r2SCAN": {"cell_angstrom": [10.5, 10.5, 30.0], "elements": "O O Si O Si O Si O O O O Si O Si O O Si O O O O O O Si O O O O Si O O O Si Si Si O O Si O O Si O Si O O Si Si O O Si O Si Si O Si Si O O O O O O O O O O O Si O O Si Si O O Hf Hf O O O Hf Hf O O O O Hf Hf O Hf O Hf Hf O O O O O O O Hf Hf O O O O O O O O O Hf Hf O O O Hf Hf O O Hf O Hf O O O O Hf O Hf Hf O Hf Hf O O O O O Hf O Hf O O O Nb Nb Sr Nb Sr O Nb O O O O O O O O O Nb O Nb O O O O O O", "tags": "0000110011101101010100000011000010000101101100111010111101000110010010101112212211121221222121112122111121111221121212222122211122211222121212211111111111111111111111111", "positions_angstrom": [[2.664, 7.051, 7.66], [5.564, 3.476, 8.131], [6.219, 0.589, 7.161], [2.446, 10.055, 9.071], [4.092, 4.256, 11.929], [8.401, 10.297, 10.33], [6.163, 3.412, 6.63], [1.375, 8.033, 5.627], [4.532, 0.469, 12.603], [6.607, 6.677, 10.252], [10.286, 0.273, 16.632], [8.824, 4.387, 7.448], [4.767, 5.768, 12.01], [5.735, 10.128, 11.837], [7.292, 1.156, 8.273], [0.842, 5.407, 10.389], [5.41, 6.345, 6.137], [4.0, 7.15, 9.976], [6.736, 7.254, 5.828], [0.358, 10.35, 10.394], [0.376, 8.959, 7.878], [8.032, 5.595, 8.128], [9.531, 3.603, 8.689], [0.558, 3.048, 8.711], [3.46, 4.846, 8.709], [6.916, 9.828, 6.426], [7.055, 10.171, 12.696], [5.929, 0.444, 10.426], [0.179, 8.973, 6.28], [4.008, 6.889, 5.443], [3.392, 2.081, 8.731], [5.607, 4.732, 5.813], [1.025, 4.07, 11.275], [7.649, 8.38, 6.618], [3.836, 6.4, 8.587], [9.908, 4.815, 6.308], [5.872, 1.86, 6.164], [9.604, 10.414, 11.406], [5.21, 6.528, 7.736], [1.117, 7.95, 10.158], [8.822, 2.691, 11.941], [7.77, 8.082, 8.229], [5.219, 7.049, 11.036], [9.172, 6.921, 10.169], [9.162, 8.438, 5.981], [3.307, 0.58, 8.109], [7.867, 6.804, 9.213], [9.578, 1.288, 12.263], [10.078, 3.772, 11.986], [0.934, 4.253, 6.202], [2.445, 4.226, 12.087], [4.21, 3.451, 8.995], [7.378, 0.979, 9.892], [5.542, 1.599, 14.748], [1.035, 9.339, 9.326], [4.314, 1.722, 13.633], [0.987, 2.714, 5.581], [4.558, 3.524, 10.573], [1.383, 4.032, 7.732], [1.86, 5.415, 5.569], [4.829, 0.07, 7.857], [1.18, 2.886, 10.177], [7.941, 2.362, 10.587], [2.594, 0.757, 6.654], [7.766, 3.491, 6.649], [7.739, 3.212, 13.024], [0.278, 0.039, 5.773], [2.464, 6.873, 6.04], [2.885, 1.658, 14.28], [0.528, 1.597, 7.962], [0.167, 6.813, 10.776], [1.073, 1.298, 6.432], [4.722, 3.274, 13.094], [10.883, 5.248, 18.788], [9.515, 5.079, 20.352], [3.408, 8.632, 24.041], [1.938, 8.635, 22.647], [3.214, 3.174, 20.167], [9.908, 8.643, 22.44], [3.41, 1.63, 24.04], [4.294, 8.774, 20.31], [5.793, 3.443, 20.797], [2.966, 5.356, 18.84], [2.262, 10.383, 24.462], [8.266, 1.741, 15.19], [3.409, 5.128, 24.038], [0.826, 3.381, 22.925], [2.852, 3.369, 17.204], [8.663, 5.133, 24.025], [4.707, 6.88, 24.411], [6.072, 6.882, 22.935], [4.424, 1.583, 20.417], [4.706, 10.381, 24.416], [3.238, 7.01, 20.649], [10.993, 10.352, 20.82], [5.812, 10.312, 20.831], [9.909, 1.632, 22.443], [8.696, 6.869, 17.283], [1.941, 5.13, 22.642], [6.07, 10.382, 22.938], [4.39, 5.122, 20.339], [5.81, 6.661, 20.493], [8.412, 1.631, 18.748], [11.037, 3.467, 20.786], [4.655, 8.636, 22.455], [5.314, 4.389, 18.566], [7.244, 3.03, 17.139], [8.484, 3.278, 20.465], [5.841, 6.648, 17.317], [7.184, 8.633, 22.642], [6.073, 3.381, 22.935], [7.08, -0.071, 19.112], [8.236, 8.698, 18.865], [7.186, 1.63, 22.648], [8.582, 6.885, 20.495], [0.828, 6.882, 22.924], [1.64, 3.544, 18.896], [9.959, 6.885, 24.393], [7.516, 10.38, 24.46], [8.661, 8.633, 24.027], [9.912, 5.134, 22.44], [1.72, 6.951, 19.199], [2.262, 3.382, 24.462], [9.958, 10.385, 24.403], [4.658, 1.629, 22.454], [3.366, 6.423, 16.447], [9.328, 8.944, 17.029], [11.065, 1.911, 18.705], [8.664, 1.631, 24.031], [0.824, 10.385, 22.928], [4.706, 3.378, 24.411], [7.18, 6.947, 18.898], [9.9, 1.571, 20.316], [7.186, 5.133, 22.641], [7.517, 3.386, 24.456], [2.265, 6.879, 24.456], [7.805, 10.333, 17.111], [9.957, 3.384, 24.396], [9.739, 8.711, 20.358], [4.658, 5.128, 22.454], [6.796, 3.174, 14.722], [1.94, 1.633, 22.646], [7.518, 6.884, 24.454], [5.791, 1.584, 18.927], [4.418, 7.885, 17.121], [10.31, 8.025, 13.868], [6.734, 9.975, 14.883], [4.14, 4.71, 16.994], [2.211, 0.179, 15.785], [10.779, 8.365, 18.545], [9.082, 1.747, 16.808], [0.164, 6.818, 12.415], [9.773, 9.268, 12.559], [7.864, 4.943, 15.243], [1.201, 8.729, 14.714], [5.181, 4.238, 15.636], [3.114, 8.34, 18.471], [11.077, 6.977, 20.824], [8.519, -0.054, 20.53], [9.906, 3.486, 16.708], [7.05, 3.25, 18.993], [5.651, 8.795, 18.722], [9.279, 5.339, 16.251], [5.282, 8.52, 11.715], [7.909, 5.026, 18.889], [3.329, -0.016, 20.178], [10.375, 6.226, 15.147], [8.895, 8.531, 15.142], [4.502, 9.201, 15.916]]}, "run_times": ["melt and quench of 2 cells with the learned potential PET-MAD, 64 runs (169 atoms): 2,205 to 4,944 s each on 4 vCPUs (AMD EPYC, Intel Xeon).", "r²SCAN relaxation, 128 runs (169 atoms): 111 to 1,099 s each on 16 vCPUs (AMD EPYC, Intel Xeon).", "HSE06 single point, 4 runs (169 atoms): 455 to 618 s each on 16 vCPUs (AMD EPYC)."]}